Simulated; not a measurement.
{"formula": "AgCrPuO6", "space_group": "P-31c", "property": "orbital make-up of the electronic states", "method": {"name": "r²SCAN+U (U = 1 eV on Cr and 1 eV on Pu), with Löwdin's projections of the states", "program": "dft", "known_error": "We haven't tested it with a U on an f shell, and without a U another choice of orbitals often changes a share by 10 to 60% of itself, and typically moves a centre by 0.1 eV, or by 0.3 for an early metal's d and 0.7 for a metal's p."}, "notes": ["The DFT code projects the states on free atoms' orbitals, made orthogonal by Löwdin's method, and our own script averages over energy, so counts and shares are approximate.", "A shell's centre is the mean energy of the middle 80% of its filled states, over all its element's atoms, and its marks are the means around their 10% and 90% points. Its count includes its share of the bonds, so a formally empty shell has one too.", "What a shell has below the lowest energy that is counted, as in the 2s bands of N, O and F, is left out, so its count can be short.", "Energies are from the Fermi level, and states are counted down to −12 eV. A shell may have gaps between its marks, so its centre is a mean and needn't be a level. Weight in a distant band can pull a mark far out, and the centre too.", "The U lowers the filled states of the shell that it acts on and raises the empty ones, so these figures depend on its size.", "In reality the 5f states of Pu are much changed by spin–orbit coupling and by correlation, which are left out, so their figures are only a rough guide.", "Densities of states are of both spins, and are converged to about 5%, except beside narrow peaks and in dips. Those at the Fermi level are averaged over about 0.1 eV, so beside a steep edge they take in its tail.", "The rest of the states lies in shells that aren't named, such as most elements' outer s, or in no orbital, as between the atoms. Most metals' empty p shells aren't projected on, so their neighbours' counts and shares take in part of that weight.", "The d shell of Pu is wide enough to take in part of the neighbours' states, so its weight in the filled states and at the Fermi level can be too high.", "The remaining notes are on the crystal's structure and ground state.", "r²SCAN+U can choose the wrong magnetic order, or give one to a crystal that really has none."], "caution": "The crystal's structure or ground state is in some doubt; see the notes after the results.", "values": {"filled_shells": {"Ag 4d": {"electrons_per_atom": 9.5, "centre_eV": -2.67, "lower_mark_eV": -4.9, "upper_mark_eV": -1.0}, "Cr 3d": {"electrons_per_atom": 4.0, "centre_eV": -3.09, "lower_mark_eV": -5.5, "upper_mark_eV": -0.6}, "Pu 6d": {"electrons_per_atom": 1.6, "centre_eV": -4.86, "lower_mark_eV": -6.0, "upper_mark_eV": -2.2}, "Pu 5f": {"electrons_per_atom": 4.7, "centre_eV": -2.84, "lower_mark_eV": -4.7, "upper_mark_eV": -1.2}, "O 2p": {"electrons_per_atom": 4.6, "centre_eV": -3.72, "lower_mark_eV": -5.6, "upper_mark_eV": -1.5}}, "states_at_the_fermi_level_per_eV_per_atom": 0.29, "mean_states_per_eV_per_atom_in_ranges_from_the_fermi_level": {"−1.5 to 0 eV": 0.46, "−0.3 to 0 eV": 0.25, "0 to 0.3 eV": 0.29, "0 to 1.5 eV": 0.43}, "shares_at_the_fermi_level_percent": {"O 2p": 40, "Cr 3d": 20, "Ag 4d": 20, "Pu 5f": 15, "Pu 6d": 1, "the rest": 4}, "states_at_the_fermi_level_per_eV_per_atom_of_its_element": {"Ag 4d": 0.51, "Cr 3d": 0.53, "Pu 6d": 0.015, "Pu 5f": 0.4, "O 2p": 0.17}}, "structure": {"cell": {"a": 5.241, "c": 9.451}, "sites": [["Ag", "2b", 0, 0, 0], ["Cr", "2c", "1/3", "2/3", 0.25], ["Pu", "2d", "2/3", "1/3", 0.25], ["O", "12i", 0.0119, 0.3695, 0.1387]], "relaxed_in": "r²SCAN+U (U = 1 eV on Cr and 1 eV on Pu)", "starting_structure": "a calculated one from the Alexandria database"}, "ground_state": {"method": "r²SCAN+U", "program": "dft", "energy_above_hull_meV_per_atom": 208, "magnetic_order": "ferrimagnetic"}, "notes_on_the_results": {"notes": ["Within 1.5 eV of the Fermi level the density of states, per eV and atom and averaged over about 0.1 eV, is highest (1.16) at +1.45 eV. Unaveraged, it is under 0.002, as in a gap or a very light band, from about +1.07 to +1.32 eV.", "The remaining notes are on the crystal's structure and ground state.", "The ground state's moments on plutonium are the spins alone, without the orbital moments that spin–orbit coupling brings. The real moments on plutonium, and their order, may be quite different, or they may vanish.", "The electrons with a U may settle in several states, and this is the lowest that a search found in this cell.", "The crystal comes out as a metal with its U, which suits insulators: a U favours moments, and an order of charges or orbitals that would open a gap can be missed."]}, "run_times": {"this_property": ["r²SCAN+U single point with density of states (18 atoms, 256 k-points, 1,575-point k-mesh for the density of states, spin-polarised): 55 s on 16 vCPUs (AMD EPYC)."]}}